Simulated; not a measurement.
{"formula": "GdScGeH", "space_group": "I4/mmm", "property": "electric field gradients and quadrupole couplings", "method": {"name": "r²SCAN", "program": "dft", "known_error": "In our tests on 74 crystals, none a known magnet or with a U, 83 quadrupole couplings lay typically 10% from the measured ones, but small ones can be far off, and in four salts with nearly degenerate d orbitals Fe's Mössbauer splittings were mostly 1.6 to 3 times too large."}, "notes": ["The gradients are for atoms at rest. Vzz is the tensor's principal value of largest size. A coupling is the size of eQVzz/h, for the isotope's tabulated quadrupole moment Q (Stone, IAEA, INDC(NDS)-0833, 2021).", "Spin–orbit coupling is left out, which can move the gradients at and beside Gd. In our tests it moved some heavy elements' by next to nothing, and Bi's in Bi₂Se₃ by over half.", "Our tests had no ²H.", "The remaining notes are on the crystal's structure and ground state.", "r²SCAN can choose the wrong magnetic order in a metal."], "caution": "Some of these results are doubtful; see the notes after them.", "values": {"sites": {"Gd": {"Vzz_1e21_V_per_m2": null}, "Sc": {"Vzz_1e21_V_per_m2": 3.57, "asymmetry": 0.35, "Vzz_axis": "at right angles to c", "isotope": "45Sc", "quadrupole_coupling_size_MHz": 19.0, "highest_NQR_line_MHz": 4.01}, "Ge": {"Vzz_1e21_V_per_m2": 2.78, "asymmetry": 0.0, "isotope": "73Ge", "quadrupole_coupling_size_MHz": 13.2, "highest_NQR_line_MHz": 2.2}, "H": {"Vzz_1e21_V_per_m2": -0.16, "asymmetry": 0.0, "isotope": "2H", "quadrupole_coupling_size_MHz": 0.011, "highest_NQR_line_MHz": 0.009}}}, "structure": {"cell": {"a": 4.161, "c": 16.494}, "sites": [["Gd", "4e", 0, 0, 0.183], ["Sc", "4c", 0, 0.5, 0], ["Ge", "4e", 0, 0, 0.3854], ["H", "4d", 0, 0.5, 0.25]], "relaxed_in": "r²SCAN", "starting_structure": "a calculated one from the Open Quantum Materials Database"}, "ground_state": {"method": "r²SCAN", "program": "dft", "energy_above_hull_meV_per_atom": 83, "magnetic_order": "antiferromagnetic", "kind_of_order_is_decided_in_this_method": false}, "notes_on_the_results": {"notes": ["In 10²¹ V/m², Vzz comes out as −1.8 (asymmetry 0.00) at Gd. That isn't given as a value, since it changes much with the k-points.", "At Ge and H, a coarser mesh of k-points may change the gradient by up to a quarter, or by 0.04 × 10²¹ V/m² where it is small.", "The gradients are those of the magnetic state, whose order, uneven filling of the orbitals or slight distortion can give a site a gradient or an asymmetry that the structure's symmetry forbids. Where it makes a site's atoms differ, the largest is given. Vzz runs from −1.80 to −0.55 at Gd and from +2.58 to +2.78 at Ge. An NQR line leaves out the hyperfine field of that order, which would split it.", "The remaining notes are on the crystal's structure and ground state.", "The magnetic order is undecided, since the lowest states are too close to rank with confidence."]}, "run_times": {"this_property": ["r²SCAN single point with electric field gradients, 2 runs (16 atoms, spin-polarised): 69 s (676 k-points) and 80 s (288 k-points) on 16 vCPUs."]}}